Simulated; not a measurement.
{"material": "AlN with Be on 25% of the cation sites and Ti on 25% of the cation sites, stress-free", "series": ["AlN with 12 X on cation sites and 12 Ti on cation sites, in a cell of 48 formula units, stress-free: the element X changes", "AlN with n Be on cation sites and n Ti on cation sites, in a cell of 48 formula units, stress-free: the number n changes", "AlN with 12 Be on cation sites and 12 X on cation sites, in a cell of 48 formula units, stress-free: the element X changes"], "method": "Plane-wave PAW DFT in our DFT code, with static nuclei, in a neutral periodic cell of 48 formula units, Al24Be12Ti12N48. Structures were searched with the learned potential PET-MAD, which also proposed the steps, and relaxed on r²SCAN+rVV10's forces at the k-point (¼, ¼, ¼). Values in r²SCAN, PBEsol and LDA are each relaxed again in that functional, on its own lattice, and HSE06's are single points on the r²SCAN+rVV10 structures. Energies, gaps and charges are taken on four k-points that include Γ, after a search for lower electronic states, which also tries spin in the main method, and in the others if the gap is narrow. A gap is between the last filled and the first empty level there, a defect's included. The smooth cutoff is centred at 570 eV, or 510 eV in HSE06. The cell's size and c/a are free, and it keeps its hexagonal shape. The cations are in one fixed quasi-random arrangement. Coordinations are Hoppe's effective ones, with their weighted bond lengths. The dopants' and vacancies' sites aren't searched again in the reversed state, so it can differ in energy. Uniform reversal is a climbing elastic band on which the columns of atoms along c are held in step. The atoms are otherwise free. A barrier is its top over the starting state. That top wasn't tested for a second unstable direction, so a lower way may lie beside it. The polarisation is half the charge that a reversal moves along c, by Berry phases. Those phases, and the images' and the reversed state's energies, are at (¼, ¼, ¼). The steepest slope is the field along c at which the band's own path would run downhill throughout. Nothing is relaxed in a field, so it only estimates the intrinsic coercive field. Real films switch by nuclei and moving walls, at lower fields. The free path holds no atoms, and its barrier depends on the cell's size. It was searched with PET-MAD, on which its way between the saddles rests. The other methods have only the saddle that is highest in the main one.", "known_errors": ["The checks against measurements give mean differences, for r²SCAN+rVV10 unless another method is named. Our marks were set beforehand. A value's is in brackets, and changes between compositions or stresses have to be within 50% of their size, with 80% going the right way.", "The polarisation, against the remanent one of AlScN, AlBN, AlYN, AlGdN, GaScN and ZnMgO films: 7% off on 15 values (mark 10%); the changes are 37% off; 6 of 6 go the right way. This met our marks.", "The steepest slope of a uniform reversal's energy against its polarisation, in stress-free cells, against alloy films' coercive fields: 4.0 times as large on 9 values (mark 50%). This missed our marks. In clamped AlScN it's 6 times. Films switch by nuclei and moving walls.", "That slope's relative changes, against those of coercive fields: the changes are 39% off; 12 of 14 go the right way. This met our marks.", "Barriers have no measured values. Other dopants weren't checked, nor the effects of vacancies.", "VASP's r²SCAN+rVV10 differs by 1% on 6 barriers (of 228 meV per formula unit on average).", "In undoped crystals, on 24 barriers (of 409 meV per formula unit on average), the differences from the RPA are 3% for r²SCAN+rVV10, 4% for r²SCAN, 8% for PBEsol, 4% for LDA and 2% for HSE06.", "The free path is searched twice, the second time harder, and the lower sound one is kept. ", "Our DFT code warns that the Berry phases' mesh is coarse, but 2×2×4 k-points changed 7 polarisations by 0.2% at most.", "Another quasi-random arrangement of the dopants changed 12 uniform barriers by 4% on average, and 19 meV per formula unit at most."], "starting_state": {"r²SCAN+rVV10": {"a_A": 3.121, "c_A": 4.779, "c_over_a": 1.531, "mean_u": 0.3946, "least_and_most_buckling_of_a_column_A": [0.27, 0.7], "volume_per_cation_site_A3": 20.16, "by_element": {"Al": {"coordination": 4.0, "bond_A": 1.883, "bader_charge_e": 2.5}, "Be": {"coordination": 3.6, "bond_A": 1.778, "bader_charge_e": 1.73}, "Ti": {"coordination": 3.9, "bond_A": 1.922, "bader_charge_e": 2.04}, "N": {"coordination": 3.9, "bond_A": 1.87, "bader_charge_e": -2.19}}}, "gap_eV": {"r²SCAN+rVV10": 2.02, "HSE06": 2.92}}, "uniform_reversal": {"by the layered hexagonal structure": {"motion": "Each buckled layer flattens, and buckles the other way.", "barrier_meV_per_formula_unit": {"r²SCAN+rVV10": 106.2, "r²SCAN": 114.6, "PBEsol": 74.8, "LDA": 69.9, "HSE06": 107.7}, "polarisation_uC_per_cm2": {"r²SCAN+rVV10": 120.5, "r²SCAN": 121.4, "PBEsol": 116.6, "LDA": 115.5}, "steepest_slope_as_a_field_there_and_back_MV_per_cm": {"r²SCAN+rVV10": [12.2, 10.3], "r²SCAN": [13.2, 11.1], "PBEsol": [8.8, 7.3], "LDA": [8.4, 6.7]}, "reversed_state's_energy_meV_per_formula_unit": {"r²SCAN+rVV10": 7.6, "r²SCAN": 7.4, "PBEsol": 7.9, "LDA": 8.9}, "r²SCAN+rVV10": {"anions'_mean_travel_against_the_cations_A": 1.026, "effective_charge_of_an_anion_over_that_travel_e": -2.96, "images": {"charge_switched_uC_per_cm2": [0.0, 8.6, 20.0, 35.7, 57.5, 85.1, 115.9, 152.4, 183.2, 205.4, 221.3, 232.6, 241.0], "energy_meV_per_formula_unit": [0.0, 5.7, 21.5, 45.3, 73.0, 96.4, 105.6, 94.3, 70.0, 46.3, 26.1, 12.5, 7.6], "largest_force_left_eV_per_A": 0.08}}, "top": {"r²SCAN+rVV10": {"a_A": 3.244, "c_A": 4.237, "c_over_a": 1.306, "mean_u": 0.4984, "least_and_most_buckling_of_a_column_A": [-0.07, 0.04], "volume_per_cation_site_A3": 19.3, "by_element": {"Al": {"coordination": 4.5, "bond_A": 1.93, "bader_charge_e": 2.52}, "Be": {"coordination": 3.3, "bond_A": 1.792, "bader_charge_e": 1.74}, "Ti": {"coordination": 4.5, "bond_A": 1.957, "bader_charge_e": 2.04}, "N": {"coordination": 4.2, "bond_A": 1.907, "bader_charge_e": -2.21}}}, "gap_eV": {"r²SCAN+rVV10": 0.51, "HSE06": 1.23}}}}, "lowest_free_path_found": {"search": "PET-MAD relaxed 10 paths, towards 1 reversed state. The one that was kept, by its r²SCAN+rVV10 top, began as the route by the layered hexagonal structure, taken by single columns. It has 18 high summits in PET-MAD, of which r²SCAN+rVV10 refined 2.", "barrier_meV_per_formula_unit": {"r²SCAN+rVV10": 53.4, "r²SCAN": 49.1, "PBEsol": 52.0, "LDA": 55.3, "HSE06": 48.8}, "r²SCAN+rVV10": {"barrier_eV_per_cell": 2.56, "barrier_over_the_lowest_uniform_one": 0.5, "columns_at_the_top": {"under a fifth of the way": 8, "on their way": 2, "over four fifths of the way": 14}}, "top": {"r²SCAN+rVV10": {"a_A": 3.125, "c_A": 4.868, "c_over_a": 1.558, "mean_u": 0.5169, "least_and_most_buckling_of_a_column_A": [-0.58, 0.72], "volume_per_cation_site_A3": 20.59, "by_element": {"Al": {"coordination": 3.9, "bond_A": 1.878, "bader_charge_e": 2.5}, "Be": {"coordination": 3.5, "bond_A": 1.774, "bader_charge_e": 1.73}, "Ti": {"coordination": 3.9, "bond_A": 1.914, "bader_charge_e": 2.03}, "N": {"coordination": 3.8, "bond_A": 1.864, "bader_charge_e": -2.19}}}, "gap_eV": {"r²SCAN+rVV10": 1.95, "HSE06": 2.79}}}, "changes": {"from": "AlN, stress-free", "the barrier to uniform reversal by the layered hexagonal structure, in meV per formula unit": {"r²SCAN+rVV10": -120.0, "r²SCAN": -120.2, "PBEsol": -119.7, "LDA": -124.2, "HSE06": -115.9, "methods_agree_on_the_sign": "yes"}, "the barrier on the lowest free path found, in meV per formula unit": {"r²SCAN+rVV10": -41.6, "r²SCAN": -42.3, "PBEsol": -40.5, "LDA": -40.7, "HSE06": -43.2, "methods_agree_on_the_sign": "yes"}, "the polarisation that reverses by the layered hexagonal structure, in μC/cm²": {"r²SCAN+rVV10": -14.5, "r²SCAN": -13.3, "PBEsol": -17.2, "LDA": -20.5, "methods_agree_on_the_sign": "yes"}}, "r²SCAN+rVV10_structure_at_the_top_by_the_layered_hexagonal_structure": {"cell_A": [[9.731, 0.0, 0.0], [0.0, 11.237, 0.0], [0.0, 0.0, 8.474]], "fractional_positions": {"Al": "0.0034 0.0026 0.9894; 0.1670 0.2497 0.9808; 0.0069 0.0021 0.4592; 0.1674 0.2447 0.4715; 0.0100 0.1652 0.7253; 0.1770 0.4126 0.7280; 0.0044 0.6694 0.2248; 0.0026 0.4977 0.4774; 0.0018 0.6645 0.7229; 0.3216 0.1561 0.2321; 0.4875 0.4118 0.2156; 0.4930 0.2437 0.4822; 0.4849 0.9262 0.2143; 0.4889 0.9282 0.7334; 0.8367 0.2400 0.9663; 0.6654 0.9989 0.4760; 0.8372 0.2434 0.4833; 0.6625 0.1667 0.7250; 0.8304 0.4130 0.7254; 0.6589 0.4956 0.9632; 0.8373 0.9197 0.2183; 0.6622 0.4929 0.4862; 0.8362 0.7525 0.4765; 0.6687 0.6628 0.7262", "Be": "0.0120 0.1653 0.2246; 0.1683 0.4064 0.2270; 0.1731 0.9280 0.2068; 0.1744 0.9452 0.7429; 0.3240 0.0113 0.9458; 0.3247 0.0102 0.5049; 0.3238 0.1650 0.7163; 0.4937 0.4169 0.7329; 0.3352 0.4992 0.9655; 0.3361 0.6574 0.7163; 0.6667 0.9950 0.9727; 0.8338 0.7548 0.9710", "Ti": "0.0091 0.5006 0.9735; 0.1706 0.7597 0.9574; 0.1707 0.7657 0.4882; 0.4875 0.2463 0.9578; 0.5027 0.7551 0.9643; 0.3264 0.6603 0.2173; 0.3341 0.4935 0.4854; 0.5008 0.7588 0.4809; 0.6643 0.1608 0.2194; 0.8377 0.4086 0.2250; 0.6745 0.6657 0.2187; 0.8379 0.9188 0.7362", "N": "0.0084 0.0038 0.2199; 0.1582 0.2544 0.2225; 0.0010 0.1651 0.4865; 0.1638 0.4127 0.4870; 0.0062 0.9961 0.7256; 0.1768 0.2481 0.7266; 0.0022 0.1661 0.9603; 0.1778 0.4226 0.9623; 0.0082 0.4979 0.2220; 0.1658 0.7580 0.2195; 0.0009 0.6652 0.4720; 0.1742 0.9247 0.4868; 0.9975 0.4975 0.7247; 0.1787 0.7327 0.7243; 0.9916 0.6742 0.9729; 0.1717 0.9226 0.9591; 0.3200 0.9944 0.2156; 0.4968 0.2443 0.2231; 0.3313 0.1609 0.4645; 0.5013 0.4096 0.4579; 0.3278 0.0129 0.7302; 0.4955 0.2558 0.7252; 0.3291 0.1626 0.9827; 0.4878 0.4219 0.9862; 0.3169 0.4939 0.2313; 0.5051 0.7540 0.2214; 0.3377 0.6690 0.4663; 0.4901 0.9229 0.4763; 0.3455 0.5045 0.7150; 0.4975 0.7483 0.7239; 0.3383 0.6602 0.9849; 0.5048 0.9219 0.9686; 0.6618 0.9932 0.2337; 0.8445 0.2410 0.2223; 0.6666 0.1676 0.4735; 0.8334 0.4141 0.4730; 0.6632 0.0009 0.7124; 0.8314 0.2483 0.7248; 0.6679 0.1549 0.9726; 0.8308 0.4113 0.9754; 0.6637 0.4945 0.2213; 0.8386 0.7509 0.2327; 0.6701 0.6617 0.4741; 0.8365 0.9181 0.4688; 0.6594 0.4942 0.7256; 0.8347 0.7454 0.7132; 0.6784 0.6665 0.9726; 0.8279 0.9128 0.9763"}}, "run_times": ["one route's r²SCAN+rVV10 relaxations and elastic bands in our DFT code, with starts and steps from PET-MAD (96 atoms): 933 s on 8 vCPUs (AMD EPYC 9755).", "a search for paths with PET-MAD, and its r²SCAN+rVV10 saddles in our DFT code, 2 runs (96 atoms): 2,614 to 6,677 s each on 16 vCPUs (AMD EPYC 9755, Intel Xeon 6975P-C).", "r²SCAN+rVV10 single points in our DFT code, with a search for lower electronic states and Bader charges (96 atoms): 821 s on 8 vCPUs (AMD EPYC 9755).", "the phases, bands and saddle relaxed again in r²SCAN, in our DFT code, with steps from PET-MAD (96 atoms): 786 s on 8 vCPUs (AMD EPYC 9755).", "r²SCAN single points in our DFT code, with a search for lower electronic states (96 atoms): 665 s on 8 vCPUs (AMD EPYC 9755).", "the phases, bands and saddle relaxed again in PBEsol, in our DFT code, with steps from PET-MAD (96 atoms): 491 s on 8 vCPUs (AMD EPYC 9755).", "PBEsol single points in our DFT code, with a search for lower electronic states (96 atoms): 285 s on 8 vCPUs (AMD EPYC 9755).", "the phases, bands and saddle relaxed again in LDA, in our DFT code, with steps from PET-MAD (96 atoms): 554 s on 8 vCPUs (AMD EPYC 9755).", "LDA single points in our DFT code, with a search for lower electronic states (96 atoms): 200 s on 8 vCPUs (AMD EPYC 9755).", "HSE06 single points in our DFT code, with a search for lower electronic states (96 atoms): 82 s on one H100.", "r²SCAN+rVV10 single points in our DFT code, with a search for lower electronic states and Berry phases (96 atoms): 538 s on 8 vCPUs (AMD EPYC 9755).", "r²SCAN single points in our DFT code, with a search for lower electronic states and Berry phases (96 atoms): 466 s on 8 vCPUs (AMD EPYC 9755).", "PBEsol single points in our DFT code, with a search for lower electronic states and Berry phases (96 atoms): 131 s on 8 vCPUs (AMD EPYC 9755).", "LDA single points in our DFT code, with a search for lower electronic states and Berry phases (96 atoms): 155 s on 8 vCPUs (AMD EPYC 9755)."]}